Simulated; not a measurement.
{"formula": "Ru2HfSi", "space_group": "Fm-3m", "property": "point defect", "of": {"defect": "interstitial H"}, "method": {"name": "r²SCAN supercell at one k-point, searched from several starting structures in PBEsol, corrected for its size, and set against HSE06's band edges", "program": "VASP 6.6.1, with our DFT code for the band edges and the permittivity, and pydefect 0.10.1 for the correction"}, "notes": ["Charges from +1 to −1 were calculated, in a supercell of 52 atoms whose images lie 9.7 Å apart. There, at one mean-value k-point, away from Γ, VASP relaxed eleven defect structures with PBEsol, and then, with r²SCAN, the best at each charge that the defect held. A relaxation stops, often at its first step in the second functional, once it is predicted to gain under 4 meV more in the first or 8 meV in the second, and that gain is counted. One that runs out of steps may have up to 50 meV left. The size correction (after Kumagai and Oba) uses a static permittivity of 54. Across a direct gap of only 0.43 eV that permittivity may be too large, and so the correction too small.", "This method has missed carriers that trap themselves on low-spin Co in its oxides, so it may miss one on Ru here, and a level near a band edge may in truth be deeper.", "H₂ is taken as no richer than at 1000 K and 1 bar, and all else is at 0 K.", "The remaining notes are on the crystal's structure and ground state.", "In an intermetallic compound, boride, carbide or silicide of a transition metal, the gap in r²SCAN can be too wide as well as too narrow."], "caution": "Some of these results are doubtful; see the notes after them.", "values": {"host_band_gap_eV": 0.84, "stable_charges": [1, 0], "transition_levels": [{"charges": "+1/0", "above_valence_band_eV": 0.81, "below_conduction_band_eV": 0.02, "kind": "probably a shallow donor"}], "formation_energy_with_fermi_level_at_valence_band_top_eV": {"+1": 1.81, "0": 2.63}, "formation_energy_with_fermi_level_in_mid_gap_eV": 2.23, "growth_for_these_energies": {"favours_the_defect": "most", "chemical_potentials_from_elements_at_0_K_eV": {"H": -0.71}, "in_equilibrium_with": ["H₂ gas at 1000 K and 1 bar"]}, "unpaired_electrons": {"+1": 0, "0": 1}}, "structure": {"cell": {"a": 6.146}, "sites": [["Ru", "8c", 0.25, 0.25, 0.25], ["Hf", "4a", 0, 0, 0], ["Si", "4b", 0.5, 0.5, 0.5]], "relaxed_in": "r²SCAN", "starting_structure": "a calculated one from the Open Quantum Materials Database"}, "ground_state": {"method": "r²SCAN", "program": "our DFT code", "energy_above_hull_meV_per_atom": 0, "magnetic_order": "none"}, "notes_on_the_results": {"notes": ["Aligned by the mean electrostatic potential, HSE06's valence-band top lies 0.17 eV below r²SCAN's, and its conduction-band bottom 0.32 eV above r²SCAN's, whose gap is 0.35 eV with the supercell's settings. These values leave out spin–orbit coupling, which narrows the ground state's gap by 0.04 eV. Unless it is said below, a deep level stays put while those edges move, so its depth changes by that edge's shift.", "At a charge of 0 the electron has a wide orbital made of the band's own states, so that electron's energy is counted from the conduction-band bottom, and moves with it from r²SCAN to HSE06.", "At a charge of +1, it has 2 Ru at 1.71 Å and 1 Si at 1.87 Å. At a charge of 0, with one unpaired electron and 47% of the atoms' spin on two Ru, it has 2 Ru at 1.71 Å and 1 Si at 2.03 Å.", "With the Fermi level at the valence-band top, the formation energy is 3.57 eV at a charge of −1. By these runs that charge is never stable, and in a larger cell the defect may not keep it.", "The level (+1/0) is probably shallow, since nearly all of its depth is the correction for the cell's size. Only its likeliest places were calculated, so a lower one may have been missed. Only the nearest neighbours are listed, so longer bonds may be left out."], "on_the_method": {"known_error": "This sort of defect wasn't checked systematically, but donors' levels deeper than 0.1 eV were 0.4 eV from measured ones on average, and anion vacancies' 0.6 eV; formation energies were 0.5 eV off for Schottky and Frenkel pairs, nearly all in halides, and a like calculation of neutral oxygen vacancies was 0.8 eV off."}}, "run_times": {"this_property": ["Our DFT code, r²SCAN single point (4 atoms, 6×6×6 k-mesh): 5 s on 4 vCPUs (Intel Xeon).", "Our DFT code, HSE06 single point (4 atoms, 6×6×6 k-mesh): 8 s on 16 vCPUs (Intel Xeon).", "Our DFT code, r²SCAN single point with band energies (4 atoms, 7×7×7 k-mesh, bands at 4 k-points): 5 s on 4 vCPUs (Intel Xeon).", "Our DFT code, r²SCAN DFPT Γ-point phonons, permittivity and Born charges with their ground state (4 atoms, 9×9×9 k-mesh, 14×14×14 k-mesh for the density and further k-points of its own for the field's response): 35 s on 4 vCPUs (AMD EPYC).", "pydefect, finite-size charge corrections, 11 runs: 2 s each on 4 vCPUs (AMD EPYC), summing to 22 s.", "Its runs, timed or not, include those on the perfect crystal, and any on an element, but not those behind its hull of competing phases."]}}